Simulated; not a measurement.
{"formula": "Y2Ge5", "space_group": "Pmmn", "property": "orbital make-up of the electronic states", "method": {"name": "r²SCAN, with Löwdin's projections of the states", "program": "our DFT code", "known_error": "In our tests on 61 crystals, our DFT code and VASP agreed within 0.05 eV on a centre and 1 point on a share nine times in ten, but another choice of orbitals often changes a share by 10 to 60% of itself, and typically moves a centre by 0.1 eV, or by 0.3 for an early metal's d and 0.7 for a metal's p."}, "notes": ["Our DFT code projects the states on free atoms' orbitals, made orthogonal by Löwdin's method, and our own script averages over energy, so counts and shares are approximate.", "A shell's centre is the mean energy of the middle 80% of its filled states, over all its element's atoms, and its marks are the means around their 10% and 90% points. Its count includes its share of the bonds, so a formally empty shell has one too.", "Energies are from the Fermi level, and states are counted down to −17 eV. A shell may have gaps between its marks, so its centre is a mean and needn't be a level. Weight in a distant band can pull a mark far out, and the centre too.", "Densities of states are of both spins, and are converged to about 5%, except beside narrow peaks and in dips. Those at the Fermi level are averaged over about 0.1 eV, so beside a steep edge they take in its tail.", "The rest of the states lies in shells that aren't named, such as most elements' outer s, or in no orbital, as between the atoms. Most metals' empty p shells aren't projected on, so their neighbours' counts and shares take in part of that weight.", "The d shell of Y is wide enough to take in part of the neighbours' states, so its weight in the filled states and at the Fermi level can be too high."], "values": {"filled_shells": {"Y 4d": {"electrons_per_atom": 2.2, "centre_eV": -2.47, "lower_mark_eV": -8.1, "upper_mark_eV": -0.4}, "Ge 4s": {"electrons_per_atom": 1.4, "centre_eV": -8.24, "lower_mark_eV": -11.0, "upper_mark_eV": -3.9}, "Ge 4p": {"electrons_per_atom": 2.7, "centre_eV": -2.8, "lower_mark_eV": -7.8, "upper_mark_eV": -0.7}}, "states_at_the_fermi_level_per_eV_per_atom": 0.33, "mean_states_per_eV_per_atom_in_ranges_from_the_fermi_level": {"−1.5 to 0 eV": 0.54, "−0.3 to 0 eV": 0.4, "0 to 0.3 eV": 0.3, "0 to 1.5 eV": 0.27}, "shares_at_the_fermi_level_percent": {"Ge 4p": 57, "Y 4d": 36, "Ge 4s": 5, "the rest": 2}, "states_at_the_fermi_level_per_eV_per_atom_of_its_element": {"Y 4d": 0.42, "Ge 4s": 0.022, "Ge 4p": 0.27}}, "structure": {"origin_choice": 2, "cell": {"a": 3.897, "b": 4.011, "c": 18.832}, "sites": [["Y", "2a", 0.25, 0.25, 0.1255], ["Y", "2b", 0.25, 0.75, 0.6865], ["Ge", "2a", 0.25, 0.25, 0.4356], ["Ge", "2a", 0.25, 0.25, 0.5667], ["Ge", "2a", 0.25, 0.25, 0.8232], ["Ge", "2b", 0.25, 0.75, 0.0038], ["Ge", "2b", 0.25, 0.75, 0.2611]], "relaxed_in": "r²SCAN", "starting_structure": "a calculated one, made by putting other elements into a structure from the Materials Project or the Crystallography Open Database and relaxing it with the learned potential PET-OMat"}, "ground_state": {"method": "r²SCAN", "program": "our DFT code", "energy_above_hull_meV_per_atom": 38, "magnetic_order": "none"}, "notes_on_the_results": {"notes": ["Within 1.5 eV of the Fermi level the density of states, per eV and atom and averaged over about 0.1 eV, is highest (0.67) at the lower end of that range. Within 1.5 eV of the Fermi level it is lowest (0.18) at +0.75 eV."]}, "run_times": {"this_property": ["Our DFT code, r²SCAN single point with density of states (14 atoms, 243 k-points, 1,088-point k-mesh for the density of states): 43 s on 16 vCPUs (AMD EPYC)."]}}